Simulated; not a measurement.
{"formula": "YWFe11", "space_group": "Imm2", "property": "orbital make-up of the electronic states", "method": {"name": "r²SCAN, with Löwdin's projections of the states", "program": "our DFT code", "known_error": "In our tests on 61 crystals, our DFT code and VASP agreed within 0.05 eV on a centre and 1 point on a share nine times in ten, but another choice of orbitals often changes a share by 10 to 60% of itself, and typically moves a centre by 0.1 eV, or by 0.3 for an early metal's d and 0.7 for a metal's p."}, "notes": ["Our DFT code projects the states on free atoms' orbitals, made orthogonal by Löwdin's method, and our own script averages over energy, so counts and shares are approximate.", "A shell's centre is the mean energy of the middle 80% of its filled states, over all its element's atoms, and its marks are the means around their 10% and 90% points. Its count includes its share of the bonds, so a formally empty shell has one too.", "Energies are from the Fermi level, and states are counted down to −12 eV, or −17 for Y 4d and W 5d. A shell may have gaps between its marks, so its centre is a mean and needn't be a level. Weight in a distant band can pull a mark far out, and the centre too.", "Densities of states are of both spins, and are converged to about 5%, except beside narrow peaks and in dips. Those at the Fermi level are averaged over about 0.1 eV, so beside a steep edge they take in its tail.", "The rest of the states lies in shells that aren't named, such as most elements' outer s, or in no orbital, as between the atoms. Most metals' empty p shells aren't projected on, so their neighbours' counts and shares take in part of that weight.", "The d shell of Y is wide enough to take in part of the neighbours' states, so its weight in the filled states and at the Fermi level can be too high.", "These states are calculated without spin–orbit coupling, which would split W 5d.", "The remaining notes are on the crystal's structure and ground state.", "r²SCAN puts the magnetic metals Cr, Fe and Co too low in energy beside many of their compounds, so one that has been made can seem unstable, most of all where that element is among its competing phases.", "The magnetic orders were compared without spin–orbit coupling, which is strong on W, and can change which is lowest.", "r²SCAN can give a metal moments that are too large, or that the real one lacks, and can choose the wrong order."], "values": {"filled_shells": {"Y 4d": {"electrons_per_atom": 2.4, "centre_eV": -2.31, "lower_mark_eV": -4.8, "upper_mark_eV": -0.5}, "W 5d": {"electrons_per_atom": 5.1, "centre_eV": -2.95, "lower_mark_eV": -4.8, "upper_mark_eV": -0.7}, "Fe 3d": {"electrons_per_atom": 6.7, "centre_eV": -2.49, "lower_mark_eV": -4.4, "upper_mark_eV": -0.8}}, "states_at_the_fermi_level_per_eV_per_atom": 0.61, "mean_states_per_eV_per_atom_in_ranges_from_the_fermi_level": {"−1.5 to 0 eV": 1.3, "−0.3 to 0 eV": 0.69, "0 to 0.3 eV": 0.62, "0 to 1.5 eV": 0.73}, "shares_at_the_fermi_level_percent": {"Fe 3d": 61, "W 5d": 15, "Y 4d": 6, "the rest": 19}, "states_at_the_fermi_level_per_eV_per_atom_of_its_element": {"Y 4d": 0.44, "W 5d": 1.18, "Fe 3d": 0.43}}, "structure": {"cell": {"a": 4.785, "b": 8.466, "c": 8.568}, "sites": [["Y", "2a", 0, 0, 0], ["W", "2a", 0, 0, 0.3712], ["Fe", "2a", 0, 0, 0.6499], ["Fe", "2b", 0, 0.5, 0.2752], ["Fe", "2b", 0, 0.5, 0.7365], ["Fe", "4d", 0, 0.2864, 0.5093], ["Fe", "4d", 0, 0.3565, 0.0088], ["Fe", "8e", 0.249, 0.2492, 0.7563]], "relaxed_in": "r²SCAN", "starting_structure": "a guess, made by putting other elements into another crystal's structure, and relaxing or resizing it with learned potentials"}, "ground_state": {"method": "r²SCAN", "program": "our DFT code", "energy_above_hull_meV_per_atom": 61, "magnetic_order": "ferrimagnetic"}, "notes_on_the_results": {"notes": ["Within 1.5 eV of the Fermi level the density of states, per eV and atom and averaged over about 0.1 eV, is highest (1.82) at the lower end of that range. Within 1.5 eV of the Fermi level it is lowest (0.47) at +0.50 eV."]}, "run_times": {"this_property": ["Our DFT code, r²SCAN single point with density of states (13 atoms, 9×9×9 k-mesh, 16×16×16 k-mesh for the density of states, spin-polarised): 5.8 min on 16 vCPUs (AMD EPYC)."]}}